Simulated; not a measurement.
{"material": "amorphous SiO₂/largely crystalline HfO₂ with an oxide layer of 75% V and 25% Sc", "family": "dipole layers between amorphous silica and largely crystalline hafnia", "design": {"dopant": "V", "codopant": "Sc", "share": 25}, "added_cations_1e14_per_cm2": {"Sc": 1.81, "V": 5.44}, "method": "Learned potentials made this structure. NEP89 quenched the two films, and PET-MAD relaxed them, and then, with every mass set to 25 u, melted the middle of the stack at 5000 K, held it at 3200 K for 4.5 ps, cooled it to 1400 K in 9 ps and then to 100 K, and relaxed it. r²SCAN at 500 eV (PAW, Γ point, dipole correction) then relaxed it for up to 12 steps, towards 0.12 eV/Å. Atoms tagged 0 stayed where the potentials put them, and those tagged 2 moved as one body. The undoped stacks' and crystalline oxides' values were calculated beforehand in the DFT code, with the same PAW files. A threshold shift is the vacuum step of a blank, which is the same stack with a layer of HfO₂, less this stack's.", "check_against_measurements": "This method missed its check: for six elements, differences between mean shifts were 0.32 V off, where 0.25 was allowed and predicting no change gives 0.44. That supports a large change's direction, and not its size. The other quantities are unchecked. Measured with Sc alone, in other stacks: −0.05 V for a whole film of its oxide, with fixed charge taken out (Adachi et al., ECS Transactions 11(4), 157, 2007). No measured shift was compared for V.", "limits": "There is no silicon channel, gate metal or fixed charge, and the layer was put at the interface by hand. The potentials have no explicit long-range electrostatics. PET-MAD's energies favour large dipoles more than r²SCAN's do, so it probably exaggerates differences between layers. The slab's free faces can set its gap. The melt's height is fixed by an assumed volume for each oxide, which the added thickness mostly repeats.", "note": "This is one small glass. Its step scatters from glass to glass by 0.6 to 1.2 V, depending on the layer, so only the mean of many is a prediction. A state's shares are as the DFT code divides it among the atoms, and another division would give other shares.", "zero_of_the_shifts": "The blank only adds HfO₂ to HfO₂, which should shift nothing, yet its vacuum step lies 0.26 ± 0.05 V from that of the stack with no layer, for an unknown cause. So the zero of these shifts is unsure by about that much, and those from the blank were mostly more negative than the measured ones. This layer's mean shift is negative from the blank and positive from the stack with no layer, so the calculation doesn't show which way it moves a threshold.", "threshold_shift_of_all_cells_V": {"mean": -0.127, "standard_error": 0.072, "cells": 121, "mean_from_the_stack_with_no_layer": 0.141}, "left_out_of_the_mean_because": "the gap was under 0.2 eV", "r2SCAN": {"vacuum_step_hafnia_less_silica_eV": -2.075, "slab_gap_eV": 0.015, "highest_filled_state_shares": {"O": 0.22, "Si": 0.0, "Hf": 0.01, "V": 0.77, "Sc": 0.0}, "lowest_empty_state_shares": {"O": 0.21, "Si": 0.0, "Hf": 0.03, "V": 0.76, "Sc": 0.0}, "threshold_shift_V": 0.072, "largest_force_left_eV_per_angstrom": 0.088, "dopants": {"Sc": {"effective_coordination_number": 4.53, "oxygen_bond_angstrom": 2.06, "share_of_its_oxygens_on_Si": 0.62, "share_of_its_oxygens_on_Hf": 0.25}, "V": {"effective_coordination_number": 4.12, "oxygen_bond_angstrom": 1.767, "share_of_its_oxygens_on_Si": 0.13, "share_of_its_oxygens_on_Hf": 0.7}}, "Si_O_Si_bridges": 43, "oxygens_on_one_Si": 11, "O_O_bonds": 1}, "structure_from_the_learned_potentials": {"cell_angstrom": [10.5, 10.5, 30.0], "elements": "O O Si O Si Si Si O O O O Si O O O O O O O Si O Si O Si O Si Si O O Si O Si O O O O O Si O O Si O Si Si O O Si O O O O Si Si O O O Si O Si O O O O O O O O Si O Si Si O Hf O O Hf O Hf O O Hf O Hf O O O O O Hf Hf O O Hf O O O O Hf O O Hf O O O O O O O Hf Hf O O O O Hf O Hf O Hf Hf O O Hf Hf Hf O O Hf O O Hf O Hf O O O O Hf O Hf O O O O O O O O O O O V O V O O V O V O O V V O O Sc O O O Sc", "tags": "01110001101101101001010101101101101111000100010111111011000110001001110122111111122221211221121121211211112212212122222112221121222221112211212111111111111111111111111111", "positions_angstrom": [[1.367, 3.552, 9.083], [0.762, 3.694, 11.723], [6.738, 5.079, 9.605], [2.189, 5.579, 13.299], [2.68, 0.043, 7.288], [1.785, 3.06, 7.587], [7.221, 2.867, 5.972], [3.238, 2.008, 10.213], [8.995, 9.572, 11.032], [1.906, 1.447, 7.52], [6.644, 8.526, 11.182], [5.408, 7.526, 11.184], [5.672, 4.278, 8.675], [5.916, 9.281, 15.291], [5.172, 7.216, 12.763], [3.459, 10.0, 8.634], [2.351, 0.301, 13.73], [0.466, 3.497, 6.662], [2.461, 7.602, 8.614], [0.806, 10.484, 13.395], [6.526, 1.433, 5.571], [9.872, 8.153, 14.979], [8.234, 2.994, 7.324], [7.464, 9.794, 10.641], [9.153, 5.465, 6.594], [5.659, 5.908, 13.503], [6.416, 1.165, 12.875], [6.089, 9.77, 6.805], [6.869, 0.585, 11.432], [3.438, 1.469, 13.798], [8.081, 5.749, 8.912], [10.465, 8.904, 10.879], [1.943, 1.551, 10.918], [5.876, 3.805, 6.185], [8.343, 8.648, 14.622], [0.005, 7.303, 11.191], [5.839, 6.162, 10.441], [2.031, 3.164, 10.534], [10.291, 7.312, 7.907], [7.688, 7.738, 7.382], [4.943, 3.433, 7.496], [7.314, 0.531, 14.078], [8.811, 6.591, 7.715], [9.366, 3.856, 6.442], [3.839, 0.305, 6.14], [3.993, 8.188, 10.738], [5.399, 0.698, 6.537], [3.039, 4.394, 11.115], [9.081, 3.772, 12.735], [7.12, 5.36, 13.13], [0.237, 9.514, 14.602], [0.031, 3.057, 13.09], [7.54, 3.966, 12.344], [5.242, 8.067, 8.595], [7.342, 4.106, 10.76], [0.021, 1.437, 13.262], [3.756, 8.474, 9.166], [8.5, 3.417, 5.052], [6.584, 8.789, 7.972], [2.903, 2.883, 13.255], [0.46, 3.902, 14.391], [1.533, 9.385, 6.992], [3.312, 3.668, 7.285], [7.314, 9.8, 9.021], [4.838, 0.963, 13.184], [0.505, 9.265, 9.384], [5.182, 1.82, 7.727], [7.484, 9.902, 15.208], [6.677, 2.75, 12.916], [3.164, 4.401, 12.721], [1.046, 8.33, 8.17], [0.812, 9.647, 12.035], [8.397, 9.627, 23.413], [4.899, 0.563, 24.94], [9.059, 2.786, 17.155], [4.765, 0.24, 19.485], [1.367, 6.9, 21.127], [4.979, 5.499, 19.648], [10.407, 6.835, 14.15], [4.789, 6.992, 20.94], [9.997, 2.46, 20.921], [10.144, 5.495, 23.132], [1.393, 4.376, 23.417], [3.147, 0.239, 23.129], [3.145, 5.487, 23.122], [2.728, 1.429, 19.169], [10.147, 0.244, 23.121], [2.805, 6.862, 19.072], [1.335, 5.426, 19.714], [6.647, 6.963, 24.514], [1.395, 0.561, 24.942], [3.132, 9.541, 19.41], [8.322, 0.23, 18.633], [1.392, 3.004, 24.892], [1.346, 9.504, 21.278], [1.387, 1.532, 21.13], [4.892, 3.005, 24.895], [2.331, 8.318, 17.65], [3.145, 2.961, 22.935], [6.424, 4.123, 19.175], [6.81, 2.82, 20.752], [8.394, 5.815, 24.948], [4.4, 8.436, 17.324], [0.133, 3.568, 19.266], [6.91, 6.788, 19.529], [1.44, 4.156, 21.303], [10.146, 8.218, 22.935], [6.646, 8.216, 22.931], [6.602, 8.311, 20.774], [10.147, 6.965, 24.52], [4.896, 5.814, 24.937], [4.944, 4.191, 21.262], [10.147, 2.968, 22.934], [8.327, 1.365, 20.745], [3.147, 6.96, 24.51], [3.146, 8.213, 22.926], [10.148, 1.712, 24.515], [6.648, 0.244, 23.124], [6.647, 1.71, 24.519], [3.099, 2.864, 20.801], [4.616, 1.007, 17.61], [8.397, 0.562, 24.941], [1.396, 9.627, 23.413], [3.146, 1.71, 24.52], [8.628, 7.0, 18.069], [10.02, 6.467, 19.477], [8.396, 8.257, 24.887], [3.07, 8.059, 20.861], [4.895, 8.255, 24.884], [8.398, 3.003, 24.889], [4.896, 4.372, 23.416], [6.647, 5.491, 23.125], [8.396, 4.379, 23.419], [3.262, 4.504, 15.856], [6.561, 9.87, 19.35], [8.47, 3.903, 21.25], [1.398, 8.255, 24.886], [4.898, 9.626, 23.413], [4.859, 9.464, 21.251], [10.232, 8.217, 20.636], [1.398, 5.814, 24.943], [8.434, 8.981, 21.364], [6.641, 2.965, 22.938], [10.336, 0.812, 19.246], [3.581, 1.738, 15.424], [0.61, 4.96, 17.209], [5.48, 6.297, 15.122], [4.929, 1.756, 20.709], [4.655, 4.675, 13.329], [8.024, 5.088, 17.466], [6.958, 7.697, 17.025], [0.167, 3.353, 17.518], [7.99, 10.429, 16.661], [4.824, 4.847, 16.17], [4.905, 5.752, 17.566], [7.156, 1.973, 18.657], [3.037, 1.27, 16.986], [6.004, 3.53, 16.458], [7.334, 3.543, 17.641], [3.163, 4.334, 19.399], [8.861, 8.787, 18.973], [1.451, 0.216, 19.775], [5.554, 7.901, 16.238], [2.323, 10.281, 16.848], [9.786, 7.662, 16.537], [0.329, 5.858, 12.396], [2.078, 7.189, 16.144], [0.86, 8.977, 18.99], [1.487, 2.366, 17.08], [1.379, 5.546, 15.267]]}, "structure_after_r2SCAN": {"cell_angstrom": [10.5, 10.5, 30.0], "elements": "O O Si O Si Si Si O O O O Si O O O O O O O Si O Si O Si O Si Si O O Si O Si O O O O O Si O O Si O Si Si O O Si O O O O Si Si O O O Si O Si O O O O O O O O Si O Si Si O Hf O O Hf O Hf O O Hf O Hf O O O O O Hf Hf O O Hf O O O O Hf O O Hf O O O O O O O Hf Hf O O O O Hf O Hf O Hf Hf O O Hf Hf Hf O O Hf O O Hf O Hf O O O O Hf O Hf O O O O O O O O O O O V O V O O V O V O O V V O O Sc O O O Sc", "tags": "01110001101101101001010101101101101111000100010111111011000110001001110122111111122221211221121121211211112212212122222112221121222221112211212111111111111111111111111111", "positions_angstrom": [[1.367, 3.552, 9.083], [0.844, 3.616, 11.761], [6.759, 5.055, 9.616], [2.398, 5.441, 13.229], [2.68, 0.043, 7.288], [1.785, 3.06, 7.587], [7.221, 2.867, 5.972], [3.135, 1.853, 10.268], [8.983, 9.292, 11.018], [1.906, 1.447, 7.52], [6.518, 8.646, 11.205], [5.401, 7.52, 11.187], [5.672, 4.278, 8.675], [6.09, 8.929, 15.155], [5.24, 7.152, 12.755], [3.459, 10.0, 8.634], [2.492, 0.206, 13.598], [0.466, 3.497, 6.662], [2.461, 7.602, 8.614], [0.926, 10.408, 13.372], [6.526, 1.433, 5.571], [10.077, 8.031, 14.844], [8.234, 2.994, 7.324], [7.512, 9.756, 10.625], [9.153, 5.465, 6.594], [5.784, 5.816, 13.413], [6.564, 1.088, 12.816], [6.089, 9.77, 6.805], [7.126, 0.64, 11.367], [3.611, 1.34, 13.641], [8.081, 5.749, 8.912], [10.51, 8.807, 10.858], [1.743, 1.436, 10.777], [5.876, 3.805, 6.185], [8.551, 8.473, 14.433], [0.184, 7.205, 11.074], [5.908, 6.18, 10.437], [1.999, 3.069, 10.519], [10.291, 7.312, 7.907], [7.688, 7.738, 7.382], [4.943, 3.433, 7.496], [7.395, 0.349, 13.998], [8.811, 6.591, 7.715], [9.366, 3.856, 6.442], [3.839, 0.305, 6.14], [3.96, 8.126, 10.731], [5.399, 0.698, 6.537], [3.064, 4.302, 10.992], [9.155, 3.611, 12.743], [7.273, 5.307, 13.082], [0.423, 9.425, 14.594], [0.112, 2.973, 13.133], [7.634, 3.885, 12.333], [5.242, 8.067, 8.595], [7.38, 4.057, 10.75], [0.135, 1.355, 13.307], [3.756, 8.474, 9.166], [8.5, 3.417, 5.052], [6.584, 8.789, 7.972], [3.075, 2.761, 13.113], [0.591, 3.796, 14.431], [1.533, 9.385, 6.992], [3.312, 3.668, 7.285], [7.314, 9.8, 9.021], [4.978, 0.812, 12.983], [0.505, 9.265, 9.384], [5.182, 1.82, 7.727], [7.599, 9.644, 15.046], [6.778, 2.674, 12.948], [3.337, 4.277, 12.578], [1.046, 8.33, 8.17], [0.81, 9.564, 12.025], [8.653, 9.361, 23.206], [5.155, 0.297, 24.733], [9.391, 2.619, 16.775], [4.981, -0.019, 19.261], [1.625, 6.646, 20.912], [5.248, 5.284, 19.417], [10.672, 6.752, 14.003], [5.041, 6.756, 20.734], [10.24, 2.236, 20.696], [10.4, 5.229, 22.925], [1.648, 4.11, 23.21], [3.403, -0.027, 22.922], [3.401, 5.22, 22.915], [2.978, 1.223, 18.99], [10.403, -0.022, 22.914], [3.041, 6.654, 18.867], [1.577, 5.182, 19.446], [6.902, 6.696, 24.307], [1.65, 0.295, 24.734], [3.314, 9.35, 19.305], [8.562, -0.057, 18.418], [1.648, 2.737, 24.684], [1.57, 9.251, 21.091], [1.639, 1.305, 20.961], [5.147, 2.739, 24.688], [2.604, 8.166, 17.491], [3.4, 2.695, 22.728], [6.599, 3.851, 18.952], [7.07, 2.59, 20.526], [8.65, 5.549, 24.74], [4.708, 8.392, 17.39], [0.35, 3.296, 19.008], [7.178, 6.536, 19.371], [1.686, 3.91, 21.065], [10.401, 7.952, 22.727], [6.901, 7.95, 22.724], [6.867, 8.084, 20.562], [10.402, 6.699, 24.312], [5.152, 5.547, 24.729], [5.174, 3.946, 21.071], [10.403, 2.702, 22.726], [8.57, 1.14, 20.621], [3.403, 6.694, 24.303], [3.402, 7.946, 22.719], [10.403, 1.445, 24.308], [6.903, -0.022, 22.916], [6.903, 1.443, 24.312], [3.378, 2.655, 20.573], [4.903, 0.901, 17.454], [8.653, 0.295, 24.734], [1.652, 9.36, 23.206], [3.402, 1.444, 24.312], [8.895, 6.75, 17.891], [10.25, 6.216, 19.319], [8.651, 7.991, 24.68], [3.314, 7.791, 20.659], [5.151, 7.988, 24.677], [8.654, 2.737, 24.682], [5.151, 4.106, 23.209], [6.903, 5.225, 22.918], [8.652, 4.112, 23.212], [3.495, 4.33, 15.676], [6.812, 9.675, 19.162], [8.723, 3.682, 21.044], [1.654, 7.989, 24.678], [5.153, 9.36, 23.206], [5.119, 9.217, 21.047], [10.487, 7.965, 20.421], [1.654, 5.548, 24.736], [8.688, 8.752, 21.178], [6.897, 2.698, 22.731], [10.56, 0.546, 19.092], [3.865, 1.595, 15.248], [0.973, 4.851, 17.147], [5.621, 6.1, 15.032], [5.208, 1.507, 20.462], [4.853, 4.573, 13.034], [8.347, 4.849, 17.354], [7.204, 7.496, 16.928], [0.436, 3.185, 17.237], [8.15, 10.159, 16.491], [5.057, 4.62, 16.08], [5.181, 5.753, 17.388], [7.627, 1.804, 18.456], [3.32, 1.118, 16.811], [6.317, 3.34, 16.206], [7.621, 3.319, 17.412], [3.438, 4.11, 19.168], [9.091, 8.525, 18.826], [1.674, 0.009, 19.63], [5.732, 7.631, 16.265], [2.65, 10.112, 16.667], [10.017, 7.463, 16.372], [0.599, 5.796, 12.285], [2.443, 7.086, 15.943], [1.078, 8.728, 18.761], [1.756, 2.164, 16.87], [1.638, 5.452, 15.192]]}, "run_times": ["melt and quench of 2 cells with the learned potential PET-MAD, 64 runs (170 atoms): 3,135 to 6,532 s each on 4 vCPUs (AMD EPYC).", "r²SCAN relaxation, 127 runs (170 atoms): 95 to 1,466 s each on 16 vCPUs (AMD EPYC, Intel Xeon).", "HSE06 single point, 4 runs (170 atoms): 606 to 835 s each on 16 vCPUs (AMD EPYC)."]}